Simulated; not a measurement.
{"formula": "Li3Ba2TaN4", "space_group": "C2/c", "property": "electric field gradients and quadrupole couplings", "method": {"name": "r²SCAN", "program": "dft", "known_error": "In our tests on 74 crystals, 83 quadrupole couplings of various elements lay typically 10% from the measured ones, and within 25% four times in five, though small ones can be far off."}, "notes": ["The gradients are for atoms at rest. Vzz is the tensor's principal value of largest size. A coupling is the size of eQVzz/h, for the isotope's tabulated quadrupole moment Q (Stone, IAEA, INDC(NDS)-0833, 2021). A site's number counts its element's sites in the structure's order.", "Spin–orbit coupling is left out, which can move the gradients at and beside Ta. In our tests it moved some heavy elements' by next to nothing, and Bi's in Bi₂Se₃ by over half.", "The remaining notes are on the crystal's structure and ground state.", "The gap in r²SCAN is typically 20 to 30% too narrow, by our tests."], "structure": {"cell": {"a": 11.253, "b": 5.655, "c": 11.063, "beta": 118.79}, "sites": [["Li", "4e", 0, 0.1142, 0.25], ["Li", "8f", 0.1788, 0.2103, 0.5451], ["Ba", "8f", 0.1514, 0.2794, 0.1107], ["Ta", "4e", 0, 0.6345, 0.25], ["N", "8f", 0.078, 0.1631, 0.6629], ["N", "8f", 0.1373, 0.4276, 0.387]], "relaxed_in": "r²SCAN", "starting_structure": "a calculated one from the Materials Project"}, "values": {"sites": {"Li1": {"Vzz_1e21_V_per_m2": -0.166, "asymmetry": 0.58, "isotope": "7Li", "quadrupole_coupling_size_MHz": 0.161, "highest_NQR_line_MHz": 0.085}, "Li2": {"Vzz_1e21_V_per_m2": 0.51, "asymmetry": 0.1, "isotope": "7Li", "quadrupole_coupling_size_MHz": 0.496, "highest_NQR_line_MHz": 0.248}, "Ba": {"Vzz_1e21_V_per_m2": 10.8, "asymmetry": 0.73, "isotope": "137Ba", "quadrupole_coupling_size_MHz": 61.9, "highest_NQR_line_MHz": 33.6}, "Ta": {"Vzz_1e21_V_per_m2": 3.59, "asymmetry": 0.72, "isotope": "181Ta", "quadrupole_coupling_size_MHz": 275, "highest_NQR_line_MHz": 55.7}, "N1": {"Vzz_1e21_V_per_m2": -2.73, "asymmetry": 0.47, "Vzz_axis": "towards a neighbouring Ta", "isotope": "14N", "quadrupole_coupling_size_MHz": 1.35, "highest_NQR_line_MHz": 1.17}, "N2": {"Vzz_1e21_V_per_m2": -3.32, "asymmetry": 0.35, "Vzz_axis": "towards a neighbouring Ta", "isotope": "14N", "quadrupole_coupling_size_MHz": 1.64, "highest_NQR_line_MHz": 1.37}}}, "ground_state": {"method": "r²SCAN", "program": "dft", "energy_above_hull_meV_per_atom": 0, "magnetic_order": "none"}, "notes_on_the_results": {"notes": ["By Löwdin's projections, N1's p orbital along the axis of Vzz holds 1.46 electrons, and the two across it 1.43 each on average; N2's p orbital along the axis of Vzz holds 1.52 electrons, and the two across it 1.45 each on average. These counts move charge from anions to cations, so they compare only between sites with like neighbours, and to about 0.03 electron. In our tests an imbalance of under 0.2 electron followed the gradient poorly."]}, "run_times": {"this_property": ["r²SCAN single point with electric field gradients (20 atoms, 128 k-points): 9 s on 16 vCPUs (AMD EPYC).", "r²SCAN single point (20 atoms, 128 k-points): 15 s on 16 vCPUs (AMD EPYC).", "Together these used 6.4 vCPU-minutes."]}}